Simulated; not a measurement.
{"series": "Ru(CH3)Cl3* → RuCl3* + CH3*, on the clean faces of conductors", "what_changes": "the face", "about": "These values are gathered from the members' own records, and the series may have further members that aren't given here. A pair of members is compared in the methods that have both. The methods disagree on it if two put it in opposite orders, each by more than any stated margin, and it's otherwise too close to tell if one is within that margin. Signs are counted likewise. A percentage is null where the mean size is within the margin. Agreement between methods doesn't show that they're right.", "quantities": [{"quantity": "the reaction's energy, in eV", "methods_and_checks": ["Plane-wave PAW DFT. rev-vdW-DF2 made the structures and vibrations, from starts that learned potentials proposed, and r²SCAN+rVV10, optB88-vdW and RPBE are single points on those structures. optB88-vdW is close kin to rev-vdW-DF2, so their agreement shows little, and RPBE has no dispersion, so it binds large fragments too weakly. A star marks what is adsorbed. Each fragment is alone in its cell on a clean face, where a film that grows is crowded and rough. Energies are electronic, with no zero-point energy unless they say so. Against 9 binding energies of H, O and small molecules on Ru, Rh and Ir, derived from measurements, the mean absolute error was 0.33 eV (29% of the mean size) in rev-vdW-DF2, 0.49 (43%) in r²SCAN+rVV10, 0.33 (29%) in optB88-vdW and 0.29 (25%) in RPBE. In rev-vdW-DF2, all of them were too strong. RPBE's error is mostly that of NH₃ and two alkanes, which it binds too weakly or not at all. In rev-vdW-DF2, 7 differences between them of over 0.2 eV (0.61 on average) were 25% off, and 100% had the right sign. So rev-vdW-DF2 missed our pass mark (0.2 eV and 25%, with differences under 50% off and 85% right in sign). Trends between faces are barely tested. No measured case had a halogen, a precursor or a large ligand, or was on Mo or a compound. In all 26 whole reactions that were checked against tabulated enthalpies (of metal halides, carbonyls and RuO₄), all four methods put the way from the gaseous precursor to the film too far uphill, by a mean 1.6 to 1.9 eV a molecule (47% to 57% of the mean size). Their spread doesn't show this error, and how it's shared among the steps is unknown."], "members": [{"member": "Ru(0001)", "rev-vdW-DF2": 0.05, "r²SCAN+rVV10": 0.16, "optB88-vdW": 0.1, "RPBE": 0.05}, {"member": "RuAl(100)", "note": "RuCl3* is 0.34 eV higher in rev-vdW-DF2 in the lowest pose found with no bond past the usual limit.", "rev-vdW-DF2": 0.25, "r²SCAN+rVV10": 0.51, "optB88-vdW": 0.16, "RPBE": -0.04}, {"member": "RuAl(110)", "rev-vdW-DF2": 0.43, "r²SCAN+rVV10": 0.41, "optB88-vdW": 0.52, "RPBE": 0.57}], "agreement": {"margin": 0.05, "all methods but RPBE": {"on_each_member's_sign": {"agree": 2, "disagree": 0, "too_close_to_tell": 1}, "on_each_pair's_order": {"agree": 2, "disagree": 1}}, "all methods": {"on_each_member's_sign": {"agree": 1, "disagree": 0, "too_close_to_tell": 2}, "on_each_pair's_order": {"agree": 1, "disagree": 2}}, "r²SCAN+rVV10 against rev-vdW-DF2": {"on_each_member's_sign": {"agree": 2, "disagree": 0, "too_close_to_tell": 1}, "on_each_pair's_order": {"agree": 2, "disagree": 1}, "mean_difference": 0.117, "mean_absolute_difference_as_percent_of_the_mean_size": 53.4, "mean_absolute_difference_in_changes_between_members_as_percent_of_their_mean_size": 73.7}, "optB88-vdW against rev-vdW-DF2": {"on_each_member's_sign": {"agree": 2, "disagree": 0, "too_close_to_tell": 1}, "on_each_pair's_order": {"agree": 3, "disagree": 0}, "mean_difference": 0.0167, "mean_absolute_difference_as_percent_of_the_mean_size": 31.5, "mean_absolute_difference_in_changes_between_members_as_percent_of_their_mean_size": 47.4}, "RPBE against rev-vdW-DF2": {"on_each_member's_sign": {"agree": 1, "disagree": 0, "too_close_to_tell": 2}, "on_each_pair's_order": {"agree": 2, "disagree": 1}, "mean_difference": -0.05, "mean_absolute_difference_as_percent_of_the_mean_size": 58.9, "mean_absolute_difference_in_changes_between_members_as_percent_of_their_mean_size": 113.2}}}, {"quantity": "the barrier, as the rise from the reactants to the highest of them, the top and the products, in eV", "methods_and_checks": ["Plane-wave PAW DFT. rev-vdW-DF2 made the structures and vibrations, from starts that learned potentials proposed, and r²SCAN+rVV10, optB88-vdW and RPBE are single points on those structures. optB88-vdW is close kin to rev-vdW-DF2, so their agreement shows little, and RPBE has no dispersion, so it binds large fragments too weakly. A star marks what is adsorbed. Each fragment is alone in its cell on a clean face, where a film that grows is crowded and rough. Energies are electronic, with no zero-point energy unless they say so. Against 15 barriers of small molecules on Ru, Rh, Ir and NiAl, derived from measurements (three are those of functionals that match molecular beams, one of them RPBE), the mean absolute error was 0.41 eV (46% of the mean size) in rev-vdW-DF2, 0.50 (55%) in r²SCAN+rVV10, 0.35 (39%) in optB88-vdW and 0.16 (18%) in RPBE. On average rev-vdW-DF2 put the 7 from the gas 0.56 eV (77%) too low, the 5 splittings on the surface 0.29 eV (31%) too low and the 3 recombinations 0.28 eV (22%) too high. In rev-vdW-DF2, 29 differences between them of over 0.2 eV (0.87 on average) were 58% off, and 86% had the right sign. So rev-vdW-DF2 missed our pass mark (0.2 eV and 25%, with differences under 50% off and 85% right in sign). RPBE met it. Trends between faces are barely tested. No measured case had a halogen, a precursor or a large ligand, or was on Mo or a silicide. In all 26 whole reactions that were checked against tabulated enthalpies (of metal halides, carbonyls and RuO₄), all four methods put the way from the gaseous precursor to the film too far uphill, by a mean 1.6 to 1.9 eV a molecule (47% to 57% of the mean size). Their spread doesn't show this error, and how it's shared among the steps is unknown."], "members": [{"member": "Ru(0001)", "note": "Further bonds part past its top.", "rev-vdW-DF2": 0.46, "r²SCAN+rVV10": 0.5, "optB88-vdW": 0.49, "RPBE": 0.55}, {"member": "RuAl(100)", "note": "Further bonds part past its top. RuCl3* is 0.34 eV higher in rev-vdW-DF2 in the lowest pose found with no bond past the usual limit.", "rev-vdW-DF2": 1.11, "r²SCAN+rVV10": 1.34, "optB88-vdW": 1.04, "RPBE": 1.13}, {"member": "RuAl(110)", "rev-vdW-DF2": 0.69, "r²SCAN+rVV10": 0.73, "optB88-vdW": 0.7, "RPBE": 0.75}], "agreement": {"margin": 0.05, "all methods but RPBE": {"on_each_member's_sign": {"agree": 3, "disagree": 0}, "on_each_pair's_order": {"agree": 3, "disagree": 0}}, "all methods": {"on_each_member's_sign": {"agree": 3, "disagree": 0}, "on_each_pair's_order": {"agree": 3, "disagree": 0}}, "r²SCAN+rVV10 against rev-vdW-DF2": {"on_each_member's_sign": {"agree": 3, "disagree": 0}, "on_each_pair's_order": {"agree": 3, "disagree": 0}, "mean_difference": 0.103, "mean_absolute_difference_as_percent_of_the_mean_size": 13.7, "mean_absolute_difference_in_changes_between_members_as_percent_of_their_mean_size": 29.2}, "optB88-vdW against rev-vdW-DF2": {"on_each_member's_sign": {"agree": 3, "disagree": 0}, "on_each_pair's_order": {"agree": 3, "disagree": 0}, "mean_difference": -0.01, "mean_absolute_difference_as_percent_of_the_mean_size": 4.9, "mean_absolute_difference_in_changes_between_members_as_percent_of_their_mean_size": 15.4}, "RPBE against rev-vdW-DF2": {"on_each_member's_sign": {"agree": 3, "disagree": 0}, "on_each_pair's_order": {"agree": 3, "disagree": 0}, "mean_difference": 0.0567, "mean_absolute_difference_as_percent_of_the_mean_size": 7.5, "mean_absolute_difference_in_changes_between_members_as_percent_of_their_mean_size": 10.8}}}]}